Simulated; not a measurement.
{"film": "amorphous In–Ga–Zn oxide (In:Ga:Zn = 4:2:3)", "defect": "an oxygen vacancy", "method": "Plane-wave PAW DFT in VASP 6.6.1, with the potentials In_d, Ga_d_GW, Zn, O and H, at 450 eV, in a periodic amorphous cell of about 72 metal atoms, made self-consistent at the one k-point (¼, ¼, ¼). Each run begins with a rough one in PBEsol, which in a charged cell gives a BRMIX warning, as it starts from neutral atoms. Every run is a single point at a structure that r²SCAN relaxed in our DFT code, in a cell that a learned potential had quenched. A defect's structure is a minimum from a search about one site. It needn't be the lowest there, nor its charge the stable one. The cell has one defect for about 100 O, and a uniform background cancels any charge. Its O are matched to the perfect film's by the least movement, which also names any vacant site, and a distance from the defect is from the nearest of that site and its H. r²SCAN and LAK are meta-GGAs, and HSE06 is a screened hybrid. A quadrupole coupling, as NMR sees it, is C_Q = eQV_zz/h, where V_zz is the largest principal value in size of the electric field gradient at the nucleus, with the atoms at rest and no spin. η is that tensor's asymmetry, from 0 to 1, and near 1 the sign of C_Q means little. Q is 2.85783 for ²H, −25.58 for ¹⁷O, 772 for ¹¹⁵In, 107 for ⁷¹Ga and 122 for ⁶⁷Zn, in mb (Pyykkö, Mol. Phys. 116, 1328, 2018), the last good to 8%. The cores are frozen, so their polarisation is left out. The atoms described are any H, any hydroxyl's O, the nearest metal to any H on metal and, where electrons are trapped, the nearby metal or pair of metals whose spheres gain most s electrons in r²SCAN. Beside an H, those must also match the metals that hold the electrons in our DFT code. If that leaves no O or no metal, the most changed one is added, which is that within 4 Å whose 1s level the defect moves most, up or down. In, Ga and Zn count as bonded to O within 2.65, 2.35 and 2.5 Å, and to H within 2.45, 2.2 and 2.25, and H to O within 1.3.", "film's_making": "The film is modelled by 6 cubic, periodic and stoichiometric cells of 168 atoms, with no surface and no hydrogen of their own. A learned potential cooled each from a melt, at 10 K/ps from 1,900 to 700 K, at no pressure. 2 more of this film's cells were dropped for beginning to crystallise. r²SCAN relaxed the cells to zero pressure, though a cube keeps a shear stress of about 1 GPa, and aged them: it put a vacancy (neutral, and +2) or a proton at each O, or a hydride beside each metal atom, relaxed, undid that and relaxed again, and kept any form that was over 0.04 eV lower with no O–O or metal–metal bond. A wider search can still find lower ones. A sputtered or ALD film isn't made so, and its structure may differ.", "known_errors": "Against PySCF's r²SCAN with all electrons in 11 small molecules, the gradients at In, Ga and Zn were on average 10 to 12% too small with the usual potentials, and 2 to 4% with semicore ones, which free the next s and p shells. With either they were about 4% too small at O, and 3% too large at H. In four cells of amorphous InGaZnO₄, semicore potentials raised In's by 10%, Ga's by 9% and Zn's by 4%. No value here is corrected for that. In five defects' cells with the usual potentials, a cutoff of 600 eV or four k-points moved an element's in r²SCAN by under 1% on average. No larger cell was tried, and no second code has repeated a film.", "lab_check": "Against seven measured couplings of Zn, Ga and O in crystalline oxides and hydroxides, r²SCAN's median miss was 20%, which misses our bar of 15%, LAK's 20% and HSE06's 18%. r²SCAN's were 20 to 26% too small at three Ga, 43% at the one Zn, and up to 17% too large at three O. With semicore potentials, which we tried afterwards, its median miss was 18%. We found none at In or H, or in a film.", "series": "Quadrupole couplings: oxygen vacancies in amorphous In–Ga–Zn oxide (In:Ga:Zn = 4:2:3)", "cell": {"name": "cell 4, site 80", "atoms_with_no_defect": "In32 Ga16 Zn24 O96", "side_Å": 12.96, "film's_density_g/cm³": 6.04}, "charge": "0", "metals_about_the_vacant_site_in_the_perfect_film": "In3Zn", "atoms_within_4_Å_of_the_defect_or_described_below,_by_their_numbers_in_this_cell,_xyz_in_Å": "the vacant site: 0.00 0.00 0.00; In 28: -1.44 -0.91 -0.52; Zn 64: 0.30 -0.15 1.79; In 7: 1.58 -1.83 -0.78; O 128: 2.44 -0.88 0.93; O 138: 1.63 2.34 0.00; O 149: -1.57 0.86 2.27; O 75: -1.53 1.60 -2.00; O 114: -0.28 -2.91 -0.62; In 12: -0.24 2.90 -0.94; O 150: -3.20 0.24 -0.20; O 116: 1.70 -0.57 -2.70; O 127: -2.34 -1.80 1.47; O 112: 0.87 1.19 3.17; O 163: 0.53 -1.75 3.00; Zn 60: -3.16 -0.02 1.75; O 100: -0.45 3.46 1.12; In 30: 1.53 2.83 2.03; Zn 68: -2.09 2.74 1.80; Zn 69: 1.28 1.14 -3.50; O 113: -2.41 -2.15 -2.26", "about_this_form": ["In r²SCAN this form's highest filled level lies 0.3 to 0.7 eV under the conduction edge. "], "nuclei": [{"nucleus": "¹⁷O of atom 116", "is": "the most changed O within 4 Å", "neighbours_(and_how_many_O_each_metal_has)": "Zn at 1.94 Å (4 O), Ga at 2.06 Å (5 O), Zn at 2.12 Å (5 O), In at 2.30 Å (5 O)", "from_the_defect_Å": 3.25, "in_the_perfect_film": "Zn at 1.91 Å (4 O), Zn at 2.05 Å (5 O), In at 2.13 Å (6 O)", "moved_from_there_Å": 0.71, "in_the_perfect_film_in_r²SCAN": {"C_Q_MHz": 4.09, "η": 0.86}, "C_Q_MHz": {"r²SCAN": -2.29, "LAK": -2.13, "HSE06": -2.41}, "η": {"r²SCAN": 0.38, "LAK": 0.42, "HSE06": 0.32}}, {"nucleus": "¹¹⁵In of atom 28", "is": "a metal with a share of the trapped electrons", "neighbours": "O at 2.13, 2.31, 2.35 and 2.35 Å; nearest metal Zn at 2.99 Å", "from_the_defect_Å": 1.78, "in_the_perfect_film": "O at 2.07, 2.12, 2.18, 2.19 and 2.29 Å; nearest metal Zn at 3.01 Å", "moved_from_there_Å": 0.34, "s_electrons_gained_in_r²SCAN": 0.15, "in_the_perfect_film_in_r²SCAN": {"C_Q_MHz": 325, "η": 0.43}, "C_Q_MHz": {"r²SCAN": -269, "LAK": -272, "HSE06": -286}, "η": {"r²SCAN": 0.9, "LAK": 0.91, "HSE06": 0.9}}], "other_atoms_within_4_Å": {"columns": "the atom (and its neighbours), its distance from the defect in Å, C_Q in MHz in the perfect film in r²SCAN, the same here in r²SCAN, LAK and HSE06, and η here in r²SCAN", "rows": ["Zn 64 (4 O) 1.82 24.5 15.2 15.8 15.7 0.34", "In 7 (5 O, was 6 O) 2.54 -130 -159 -155 -167 0.64", "O 128 (In2GaZn, was In2Ga) 2.76 3.86 2.86 2.66 2.98 0.52", "O 138 (In2Ga) 2.85 4.47 4.31 3.91 4.59 0.18", "O 149 (InZn3) 2.89 -1.96 -1.57 -1.50 -1.79 0.94", "O 75 (In2Zn) 2.98 3.32 -3.24 -3.15 3.37 0.97", "O 114 (In4) 2.99 -2.39 -3.18 -3.04 -3.31 0.36", "In 12 (5 O) 3.06 228 241 236 253 0.91", "O 150 (In3Zn) 3.21 -2.78 -2.87 -2.71 -2.98 0.47", "O 127 (InGaZn2) 3.30 2.03 -2.20 -2.13 -2.29 0.77", "O 112 (In2Zn2) 3.49 -2.17 -2.39 -2.26 -2.56 0.40", "O 163 (In2Zn2) 3.52 2.72 3.12 2.94 3.22 0.34", "Zn 60 (4 O) 3.62 -23.1 -22.3 -22.6 -23.5 0.42", "O 100 (In2Zn2) 3.67 -2.54 2.58 2.52 2.60 0.89", "In 30 (5 O) 3.81 237 270 267 285 0.59", "Zn 68 (4 O) 3.89 35.4 33.5 34.0 33.8 0.55", "Zn 69 (4 O) 3.90 -19.7 -20.3 -20.6 -21.5 0.64", "O 113 (In4) 3.94 2.18 2.19 2.10 2.29 0.82"]}, "run_times": ["r²SCAN ground state, with core levels and field gradients, in VASP, 2 runs (167 to 168 atoms): 431 to 508 s each on 16 vCPUs (AMD EPYC, Intel Xeon).", "LAK ground state, with core levels and field gradients, in VASP (167 atoms): 1,026 s on 16 vCPUs (AMD EPYC).", "HSE06 ground state, with core levels and field gradients, in VASP (167 atoms): 3,205 s on 16 vCPUs (Intel Xeon)."]}